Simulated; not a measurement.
{"material": "amorphous Ca₀.₆Ga₀.₄O₁.₂ on monolayer MoS₂", "family": "amorphous insulators on monolayer channels", "design": {"channel": "MoS2", "host": "Ca", "guest": "Ga", "share": 0.4, "nitrogen": 0}, "what": "one periodic stack of amorphous Ca₀.₆Ga₀.₄O₁.₂ and monolayer MoS₂, with two interfaces", "formula": "Ca36Ga24Mo12H8O76S24", "method": "A stack is periodic, with one perfect trigonal prismatic sheet of 12 formula units between the two faces of a film of the insulator. The film was melted and quenched alone by the learned potential PET-MAD, with every mass set to 25 u, and four hydrogens on each face, which extra anions balance (two H₂O in an oxide). Restraints kept it within 21 Å, the anions apart, and each hydrogen on an anion near its face. That potential, with D3's dispersion, laid the sheet on the film and set the stack's height. Then r²SCAN+rVV10 relaxed its atoms for up to about eight steps at Γ, and r²SCAN at one other k-point lined up the sheet and the film's middle by the potentials at their atoms. The insulator's edges are medians over 6 cells of the glass alone, which PET-MAD quenched and r²SCAN relaxed. They are from PBE0 with 1/ε∞ of exact exchange, in one snapshot of PET-MAD's zero-point and 300 K vibrations. The sheet is cut from the 2H crystal, as r²SCAN+rVV10 relaxes that. Its edges are the free sheet's in HSE06, each moved as spin–orbit coupling moves r²SCAN's. The code is our DFT code, but for the crystal, the spin–orbit shifts and the glass's ε∞, which are VASP's.", "check_against_measurements": {"summary": "This method failed its check, against 20 barriers for holes by photoemission on MoS₂ and WS₂ of one or more layers. A change of insulator was 1.31 eV off (root mean square), where 0.5 was allowed and predicting no change gives 1.28. The values were 1.0 eV off, and the worst, one each of TiO₂ and ZnO, 2.5 eV. Three changes of channel on silica were 0.95 eV off, against 0.57. Six conduction edges by internal photoemission were from 0.4 eV too low to 1.4 eV too high. These figures are from before hydrogen was tethered to the anions in the melt. The channel's gap, which the barrier for electrons subtracts, is unchecked, as are the density, the permittivity and the bonds.", "properties": {}}, "caveats": ["The barriers rest on the dipoles of the film's faces, which the potential and the assumed amount of hydrogen set, and the standard errors leave that out. The potential feels no long-range field, and nothing keeps a film unpolarised. So a stack's barriers are for the film's middle, between faces whose own can differ by 2 eV. An insulator that is grown on a sheet may meet it quite differently, and its screening of the sheet's gap isn't included.", "A stack has a gap if r²SCAN gives it over 0.3 eV at its one k-point. The others are averaged in, and the mean is unsound if they are the majority.", "By our own rule, a cell is partly crystallised if its cations' strongest Bragg peak is over half a perfect crystal's. Glassy ones have 0.15 to 0.4 of it, and some lie between.", "The hybrid's gaps of these glasses can miss those of real films by about 2 eV either way. Silica's is 9.9 eV against a measured 8.9 (Afanas'ev and Stesmans, 2000).", "The quick quench leaves defects in some films, such as molecules of water, or silicon with under four anions."], "this_stack": {"electron_barrier_ev": 2.632, "hole_barrier_ev": 0.7, "r2scan_gap_at_one_k_point_ev": 1.169}, "mean_of_all_stacks": {"electron_barrier_ev": 2.631, "hole_barrier_ev": 0.701, "percent_with_a_gap": 100.0}, "partly_crystallised": false, "strongest_bragg_peak_of_the_cations": 0.275, "closest_pair_across_without_hydrogen": {"atoms": "S–O", "angstrom": 2.95}, "hydrogens_on_no_anion": 0, "oxygens_with_two_or_more_hydrogens": 0, "quench_ps": 15.6, "structure_from_learned_potential": {"lattice_angstrom": [[11.0, 0.0, 0.0], [-5.5, 9.526, 0.0], [0.0, 0.0, 27.806]], "sites_fractional": [["Mo", 0.1639, 0.6602, 0.0528], ["S", 0.8312, 0.3277, 0.996], ["S", 0.8296, 0.3271, 0.1076], ["Mo", 0.331, 0.9935, 0.0527], ["S", 0.9975, 0.6612, 0.9967], ["S", 0.9961, 0.6587, 0.108], ["Mo", 0.1643, 0.1593, 0.0536], ["S", 0.8302, 0.8262, 0.9968], ["S", 0.8304, 0.8272, 0.1088], ["Mo", 0.3313, 0.4933, 0.0533], ["S", 0.9987, 0.1596, 0.9976], ["S", 0.9964, 0.1603, 0.1087], ["Mo", 0.4964, 0.8258, 0.0524], ["S", 0.1648, 0.4935, 0.9974], ["S", 0.1634, 0.4936, 0.109], ["Mo", 0.4983, 0.3261, 0.053], ["S", 0.1648, 0.9944, 0.9971], ["S", 0.1648, 0.9935, 0.1089], ["Mo", 0.6639, 0.6601, 0.0528], ["S", 0.3302, 0.3243, 0.9981], ["S", 0.3315, 0.3267, 0.1093], ["Mo", 0.8304, 0.993, 0.0524], ["S", 0.4974, 0.6595, 0.997], ["S", 0.4982, 0.6611, 0.1088], ["Mo", 0.6627, 0.1605, 0.0516], ["S", 0.3302, 0.8267, 0.9967], ["S", 0.3303, 0.8263, 0.1087], ["Mo", 0.83, 0.4939, 0.052], ["S", 0.4962, 0.1597, 0.9963], ["S", 0.4982, 0.1595, 0.1084], ["Mo", 0.9977, 0.8271, 0.0528], ["S", 0.6632, 0.4936, 0.9965], ["S", 0.6652, 0.4944, 0.1084], ["Mo", 0.9974, 0.3269, 0.0526], ["S", 0.6633, 0.9927, 0.9962], ["S", 0.6631, 0.9952, 0.1068], ["O", 0.9044, 0.9439, 0.7293], ["O", 0.6881, 0.9611, 0.2131], ["Ca", 0.3691, 0.8581, 0.744], ["Ca", 0.3292, 0.7255, 0.5657], ["O", 0.4306, 0.3165, 0.6804], ["O", 0.3786, 0.5925, 0.6819], ["O", 0.303, 0.875, 0.3291], ["O", 0.4182, 0.7003, 0.2579], ["Ga", 0.7786, 0.4696, 0.7711], ["Ca", 0.4998, 0.6219, 0.4238], ["O", 0.9211, 0.4494, 0.7989], ["O", 0.624, 0.9403, 0.7304], ["O", 0.9176, 0.9972, 0.5628], ["Ga", 0.6553, 0.6344, 0.8042], ["Ca", 0.0437, 0.1472, 0.3261], ["O", 0.4612, 0.8386, 0.8356], ["O", 0.5853, 0.2882, 0.4299], ["Ca", 0.7312, 0.4037, 0.546], ["O", 0.3509, 0.4852, 0.9057], ["Ga", 0.5195, 0.7201, 0.6435], ["O", 0.716, 0.7504, 0.2767], ["O", 0.9357, 0.1147, 0.8078], ["O", 0.0564, 0.9102, 0.8194], ["O", 0.3599, 0.0259, 0.4436], ["O", 0.0956, 0.6021, 0.8872], ["Ca", 0.1237, 0.917, 0.4022], ["O", 0.87, 0.3992, 0.3735], ["O", 0.3406, 0.3966, 0.442], ["O", 0.99, 0.8834, 0.4708], ["Ca", 0.3954, 0.4463, 0.7399], ["O", 0.8631, 0.1328, 0.6611], ["Ca", 0.6436, 0.1414, 0.236], ["Ca", 0.678, 0.009, 0.816], ["O", 0.2833, 0.1605, 0.3882], ["O", 0.6655, 0.6819, 0.4998], ["O", 0.7811, 0.5958, 0.422], ["O", 0.8695, 0.3374, 0.5783], ["Ga", 0.192, 0.6928, 0.3582], ["Ga", 0.607, 0.8222, 0.2612], ["O", 0.8382, 0.3654, 0.4734], ["O", 0.0647, 0.4275, 0.7042], ["Ca", 0.0074, 0.3441, 0.4192], ["O", 0.6335, 0.6336, 0.737], ["Ca", 0.6125, 0.1219, 0.4798], ["O", 0.1591, 0.1654, 0.6305], ["Ca", 0.3463, 0.8181, 0.4532], ["Ca", 0.5577, 0.3933, 0.2912], ["Ca", 0.0023, 0.1964, 0.7295], ["O", 0.505, 0.6791, 0.5792], ["O", 0.704, 0.7937, 0.6599], ["O", 0.0532, 0.9445, 0.3228], ["Ca", 0.4703, 0.0378, 0.5892], ["Ga", 0.7751, 0.4277, 0.4231], ["Ga", 0.9096, 0.4642, 0.308], ["Ga", 0.2511, 0.1587, 0.6841], ["Ca", 0.9266, 0.776, 0.2665], ["Ga", 0.3203, 0.3392, 0.3717], ["Ca", 0.7269, 0.1758, 0.3447], ["Ga", 0.709, 0.8261, 0.7282], ["O", 0.3877, 0.4098, 0.5356], ["O", 0.1632, 0.361, 0.3645], ["O", 0.0865, 0.7907, 0.2154], ["Ca", 0.8793, 0.3806, 0.8803], ["Ga", 0.0857, 0.5032, 0.7656], ["O", 0.5085, 0.2189, 0.5426], ["Ga", 0.7333, 0.9768, 0.4141], ["Ca", 0.933, 0.9661, 0.6434], ["Ga", 0.4487, 0.1443, 0.3913], ["O", 0.8134, 0.559, 0.3023], ["O", 0.0809, 0.3059, 0.5037], ["Ca", 0.7314, 0.6737, 0.3509], ["Ga", 0.4067, 0.3809, 0.868], ["O", 0.6344, 0.5021, 0.5952], ["O", 0.4439, 0.0677, 0.7895], ["Ga", 0.8403, 0.7009, 0.4769], ["Ca", 0.0205, 0.2472, 0.5876], ["O", 0.9075, 0.6315, 0.525], ["Ca", 0.676, 0.8887, 0.5419], ["O", 0.2728, 0.606, 0.4936], ["O", 0.2182, 0.7279, 0.6802], ["O", 0.5694, 0.9952, 0.4011], ["O", 0.758, 0.0276, 0.4775], ["O", 0.6973, 0.1939, 0.8532], ["Ca", 0.5377, 0.2209, 0.7172], ["Ga", 0.9237, 0.9396, 0.7963], ["Ca", 0.7581, 0.6137, 0.6632], ["O", 0.6121, 0.9635, 0.3026], ["Ca", 0.4118, 0.305, 0.6006], ["Ga", 0.4724, 0.8818, 0.3467], ["O", 0.168, 0.4134, 0.7973], ["Ga", 0.0924, 0.2588, 0.8373], ["O", 0.7303, 0.8294, 0.807], ["Ca", 0.8519, 0.3432, 0.656], ["O", 0.2373, 0.8738, 0.5872], ["O", 0.8402, 0.2924, 0.2795], ["Ga", 0.563, 0.5691, 0.55], ["O", 0.1297, 0.7159, 0.4145], ["O", 0.9826, 0.79, 0.6382], ["Ga", 0.2667, 0.4364, 0.4958], ["Ca", 0.2678, 0.7756, 0.2466], ["O", 0.4729, 0.5274, 0.8222], ["O", 0.109, 0.5835, 0.305], ["Ca", 0.3079, 0.5143, 0.3052], ["O", 0.4927, 0.5016, 0.3548], ["Ga", 0.5562, 0.219, 0.8328], ["O", 0.3952, 0.0103, 0.2334], ["O", 0.5304, 0.8911, 0.63], ["O", 0.2972, 0.2864, 0.2988], ["O", 0.2049, 0.2055, 0.7415], ["O", 0.2763, 0.0032, 0.6901], ["Ca", 0.252, 0.0887, 0.7977], ["Ca", 0.0338, 0.8504, 0.5552], ["Ca", 0.0232, 0.4932, 0.5255], ["O", 0.5922, 0.351, 0.7841], ["O", 0.0223, 0.2944, 0.893], ["O", 0.2357, 0.2295, 0.8503], ["Ca", 0.2884, 0.0703, 0.296], ["O", 0.6211, 0.1624, 0.6563], ["O", 0.7788, 0.4532, 0.7063], ["Ga", 0.2011, 0.5599, 0.662], ["Ga", 0.1677, 0.8431, 0.6499], ["O", 0.8866, 0.1254, 0.3854], ["Ca", 0.9708, 0.0715, 0.4873], ["Ca", 0.0367, 0.7057, 0.8291], ["Ga", 0.6694, 0.0289, 0.6686], ["O", 0.6902, 0.8049, 0.3985], ["O", 0.8063, 0.6125, 0.8137], ["O", 0.3695, 0.7023, 0.3748], ["Ca", 0.3974, 0.243, 0.4777], ["O", 0.1613, 0.509, 0.5995], ["O", 0.4879, 0.9185, 0.5234], ["O", 0.584, 0.3094, 0.2215], ["O", 0.1982, 0.6831, 0.785], ["O", 0.52, 0.1853, 0.3303], ["Ca", 0.3046, 0.6125, 0.8492], ["O", 0.5024, 0.2927, 0.8819], ["H", 0.7108, 0.9313, 0.1838], ["H", 0.0911, 0.8184, 0.1825], ["H", 0.3803, 0.0493, 0.2045], ["H", 0.6076, 0.3641, 0.1926], ["H", 0.1141, 0.6277, 0.9206], ["H", 0.0148, 0.2319, 0.9186], ["H", 0.2815, 0.4283, 0.9291], ["H", 0.4223, 0.8974, 0.8438]]}, "structure_after_r2scan": {"lattice_angstrom": [[11.0, 0.0, 0.0], [-5.5, 9.526, 0.0], [0.0, 0.0, 27.806]], "sites_fractional": [["Mo", 0.1283, 0.6373, 0.0527], ["S", 0.7972, 0.3055, 0.9953], ["S", 0.7941, 0.3034, 0.1079], ["Mo", 0.2959, 0.971, 0.0522], ["S", 0.9622, 0.6384, 0.9962], ["S", 0.9607, 0.6362, 0.1086], ["Mo", 0.1291, 0.1373, 0.0531], ["S", 0.7952, 0.8039, 0.9964], ["S", 0.7952, 0.8043, 0.109], ["Mo", 0.2963, 0.4709, 0.0529], ["S", 0.9622, 0.1364, 0.997], ["S", 0.9611, 0.1373, 0.1089], ["Mo", 0.462, 0.8039, 0.0522], ["S", 0.13, 0.4711, 0.9969], ["S", 0.1287, 0.4708, 0.1089], ["Mo", 0.4621, 0.3036, 0.0522], ["S", 0.1286, 0.971, 0.9965], ["S", 0.1295, 0.9706, 0.1086], ["Mo", 0.6287, 0.6376, 0.0527], ["S", 0.2947, 0.3028, 0.9969], ["S", 0.2966, 0.3041, 0.1091], ["Mo", 0.7944, 0.9704, 0.0524], ["S", 0.4625, 0.6375, 0.9967], ["S", 0.4627, 0.6384, 0.109], ["Mo", 0.6282, 0.1375, 0.0509], ["S", 0.295, 0.8037, 0.9961], ["S", 0.2957, 0.8042, 0.1087], ["Mo", 0.7952, 0.4711, 0.0519], ["S", 0.4609, 0.1374, 0.9953], ["S", 0.4631, 0.1374, 0.108], ["Mo", 0.9619, 0.804, 0.0527], ["S", 0.6278, 0.4712, 0.9959], ["S", 0.6289, 0.4704, 0.1083], ["Mo", 0.9624, 0.3043, 0.0525], ["S", 0.6284, 0.9696, 0.9953], ["S", 0.6269, 0.9721, 0.1072], ["O", 0.9119, 0.9508, 0.7302], ["O", 0.6913, 0.967, 0.2099], ["Ca", 0.3771, 0.8646, 0.7427], ["Ca", 0.3356, 0.7303, 0.5667], ["O", 0.4391, 0.3218, 0.6812], ["O", 0.3862, 0.5997, 0.6836], ["O", 0.3131, 0.879, 0.3295], ["O", 0.4285, 0.7065, 0.2569], ["Ga", 0.7849, 0.4769, 0.7724], ["Ca", 0.5182, 0.6249, 0.4238], ["O", 0.9291, 0.4567, 0.7991], ["O", 0.6324, 0.9476, 0.7307], ["O", 0.9257, 0.0007, 0.5631], ["Ga", 0.6646, 0.6436, 0.8055], ["Ca", 0.0564, 0.1493, 0.3286], ["O", 0.4682, 0.848, 0.8354], ["O", 0.5922, 0.2929, 0.4299], ["Ca", 0.7387, 0.4088, 0.545], ["O", 0.3427, 0.4783, 0.9067], ["Ga", 0.5268, 0.7253, 0.6442], ["O", 0.7332, 0.7667, 0.274], ["O", 0.9446, 0.1235, 0.8084], ["O", 0.0637, 0.9182, 0.8206], ["O", 0.3689, 0.0274, 0.4433], ["O", 0.1056, 0.6046, 0.8878], ["Ca", 0.1329, 0.9182, 0.4028], ["O", 0.8776, 0.4056, 0.3728], ["O", 0.3515, 0.4024, 0.4416], ["O", 0.9969, 0.8875, 0.4703], ["Ca", 0.4031, 0.4527, 0.741], ["O", 0.8695, 0.1385, 0.6609], ["Ca", 0.6482, 0.1431, 0.238], ["Ca", 0.683, 0.0172, 0.8157], ["O", 0.2919, 0.1644, 0.388], ["O", 0.6737, 0.6871, 0.4999], ["O", 0.7853, 0.6005, 0.4213], ["O", 0.8766, 0.3423, 0.5781], ["Ga", 0.2026, 0.6956, 0.3582], ["Ga", 0.6168, 0.8305, 0.2598], ["O", 0.8463, 0.3704, 0.4728], ["O", 0.0708, 0.4334, 0.705], ["Ca", 0.0191, 0.3536, 0.4185], ["O", 0.6411, 0.6399, 0.7383], ["Ca", 0.6195, 0.1249, 0.4795], ["O", 0.1677, 0.1699, 0.6306], ["Ca", 0.3557, 0.8192, 0.4532], ["Ca", 0.5646, 0.3917, 0.2916], ["Ca", 0.0063, 0.2019, 0.7292], ["O", 0.5123, 0.6838, 0.5799], ["O", 0.7114, 0.7994, 0.6606], ["O", 0.061, 0.944, 0.3231], ["Ca", 0.4788, 0.0427, 0.5888], ["Ga", 0.7822, 0.4329, 0.4228], ["Ga", 0.9178, 0.4698, 0.3075], ["Ga", 0.2585, 0.1662, 0.6848], ["Ca", 0.938, 0.7795, 0.265], ["Ga", 0.3316, 0.3449, 0.3718], ["Ca", 0.7381, 0.1816, 0.3446], ["Ga", 0.7166, 0.8328, 0.7287], ["O", 0.3963, 0.4147, 0.5356], ["O", 0.175, 0.3681, 0.3638], ["O", 0.0959, 0.7925, 0.2127], ["Ca", 0.8975, 0.3817, 0.878], ["Ga", 0.0944, 0.5116, 0.766], ["O", 0.5161, 0.2233, 0.5424], ["Ga", 0.7435, 0.9827, 0.414], ["Ca", 0.9407, 0.9723, 0.6437], ["Ga", 0.4578, 0.1475, 0.3914], ["O", 0.8202, 0.563, 0.3], ["O", 0.0901, 0.311, 0.5034], ["Ca", 0.7447, 0.6837, 0.3487], ["Ga", 0.4162, 0.3881, 0.8685], ["O", 0.6433, 0.508, 0.5955], ["O", 0.4559, 0.0746, 0.7921], ["Ga", 0.8482, 0.7052, 0.4764], ["Ca", 0.0299, 0.2537, 0.5875], ["O", 0.9152, 0.6355, 0.5244], ["Ca", 0.6841, 0.8922, 0.542], ["O", 0.2789, 0.6099, 0.4948], ["O", 0.2248, 0.7335, 0.6807], ["O", 0.5808, 0.0025, 0.4004], ["O", 0.7654, 0.0302, 0.4776], ["O", 0.7059, 0.2018, 0.8548], ["Ca", 0.5509, 0.2319, 0.7184], ["Ga", 0.9308, 0.9471, 0.7972], ["Ca", 0.7635, 0.6183, 0.6643], ["O", 0.6191, 0.9696, 0.3013], ["Ca", 0.4219, 0.3104, 0.6008], ["Ga", 0.4835, 0.8868, 0.3469], ["O", 0.1771, 0.4235, 0.7987], ["Ga", 0.1078, 0.2637, 0.8356], ["O", 0.7379, 0.8381, 0.8081], ["Ca", 0.8591, 0.3492, 0.6556], ["O", 0.2451, 0.8833, 0.5891], ["O", 0.8452, 0.2984, 0.2784], ["Ga", 0.5707, 0.5743, 0.5503], ["O", 0.1379, 0.7163, 0.4144], ["O", 0.9881, 0.794, 0.6398], ["Ga", 0.2762, 0.4417, 0.4953], ["Ca", 0.2767, 0.7821, 0.2482], ["O", 0.4832, 0.5392, 0.8248], ["O", 0.1176, 0.589, 0.3044], ["Ca", 0.3203, 0.5198, 0.3049], ["O", 0.5045, 0.5067, 0.3535], ["Ga", 0.5636, 0.2277, 0.8356], ["O", 0.3994, 0.0171, 0.2322], ["O", 0.5344, 0.8949, 0.6312], ["O", 0.3079, 0.2888, 0.299], ["O", 0.2098, 0.2155, 0.7413], ["O", 0.2771, 0.0068, 0.6949], ["Ca", 0.2579, 0.0875, 0.7925], ["Ca", 0.0376, 0.8516, 0.5566], ["Ca", 0.0309, 0.4968, 0.5249], ["O", 0.598, 0.3592, 0.7865], ["O", 0.04, 0.2924, 0.8945], ["O", 0.2529, 0.2351, 0.8462], ["Ca", 0.2961, 0.0728, 0.2975], ["O", 0.6273, 0.1683, 0.6567], ["O", 0.7829, 0.4554, 0.7076], ["Ga", 0.2084, 0.5654, 0.663], ["Ga", 0.174, 0.8505, 0.6517], ["O", 0.8976, 0.1327, 0.386], ["Ca", 0.9796, 0.0763, 0.4874], ["Ca", 0.0456, 0.7139, 0.8304], ["Ga", 0.6755, 0.0345, 0.6687], ["O", 0.6991, 0.8122, 0.3959], ["O", 0.8166, 0.6225, 0.8141], ["O", 0.3805, 0.7062, 0.3741], ["Ca", 0.4025, 0.2444, 0.4778], ["O", 0.1682, 0.5134, 0.6007], ["O", 0.4953, 0.9222, 0.524], ["O", 0.5918, 0.311, 0.2191], ["O", 0.2064, 0.6916, 0.7854], ["O", 0.5286, 0.1875, 0.3302], ["Ca", 0.3174, 0.6226, 0.8484], ["O", 0.5174, 0.3076, 0.8854], ["H", 0.7512, 0.9528, 0.1883], ["H", 0.1309, 0.857, 0.1861], ["H", 0.3964, 0.0709, 0.2053], ["H", 0.6513, 0.3884, 0.1984], ["H", 0.1288, 0.6317, 0.9209], ["H", 0.0051, 0.2084, 0.9137], ["H", 0.2506, 0.4108, 0.9185], ["H", 0.4294, 0.9099, 0.8374]]}, "definitions": "The barrier for holes is the channel's valence edge less the insulator's, and that for electrons is the insulator's conduction edge less the channel's. By our own rule, the glass's valence edge passes over one filled level for every 20 anions, which in oxides usually puts it 0.2 to 0.7 eV under the highest, and with nitrogen can put it further. Its conduction edge passes over up to as many empty levels that are spread over fewer than ten atoms.", "run_times": ["r²SCAN and HSE06 on the channel in our DFT code, 2 runs (3 to 12 atoms): 8 to 30 s each on 16 vCPUs (AMD EPYC, Intel Xeon).", "melt, quench and vibrations of the glass with PET-MAD, 6 runs (121 atoms): 2,902 to 3,726 s each on 4 vCPUs (AMD EPYC).", "r²SCAN relaxation of the glass in our DFT code, 6 runs (121 atoms): 150 to 550 s each on 16 vCPUs (AMD EPYC, Intel Xeon).", "levels of the glass in our DFT code, once with HSE06 and twice with dielectric-dependent PBE0, 6 runs (121 atoms): 398 to 678 s each on 16 vCPUs (AMD EPYC, Intel Xeon).", "melt and quench of the film with PET-MAD, 16 runs (144 atoms): 1,840 to 4,546 s each on 4 vCPUs (AMD EPYC).", "relaxation of the sheet on the film with PET-MAD and D3, 16 runs (180 atoms): 439 to 1,030 s each on 4 vCPUs (AMD EPYC).", "r²SCAN+rVV10 relaxation of the stack in our DFT code, 16 runs (180 atoms): 79 to 200 s each on 16 vCPUs (AMD EPYC, Intel Xeon)."]}